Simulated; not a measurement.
{"formula": "Rb3MnF7", "space_group": "P4/mbm", "property": "infrared spectrum", "method": {"name": "r²SCAN+U (U = 1.7 eV on Mn), from the harmonic vibrations at Γ and the Born charges, with those charges from Berry phases, and with the electronic permittivity in HSE06", "program": "dft", "known_error": "In our tests of r²SCAN on 200 measured infrared and Raman lines of 41 crystals, half of the frequencies were within 1.6% and nine in ten within 7%, soft ones worst, but no intensity was compared with a measurement; none of those tests was on a magnet."}, "notes": ["In our tests HSE06's electronic permittivity was 5% below the measured one in MnO, and 7 to 25% below PBEsol+U's in four oxides.", "By symmetry, the optical modes are 4A1g + 3B1g + 4B2g + 5Eg, seen in Raman spectra alone; 6A2u + 12Eu, seen in infrared spectra alone; and 3A1u + 3A2g + 5B1u + B2u, seen in neither.", "Only a few kinds of bond are examined in naming a mode's motion, so it may also stretch others.", "The lines are at their harmonic, transverse frequencies. Stability away from Γ wasn't calculated. Intensities are areas, averaged over directions and for a mole of the formula as it's written. A relative one has the largest as 100, and is null where symmetry forbids the line. Brackets give the direction of the field that is absorbed. Only the main shares of the kinetic energy are given.", "The remaining notes are on the crystal's structure and ground state.", "In our tests on five chlorides and bromides, the gap in r²SCAN with a U was up to 1.5 eV too narrow. We have tested no fluoride, whose gap may be several eV too narrow.", "r²SCAN+U can choose the wrong magnetic order, or give one to a crystal that really has none."], "caution": "The crystal's structure or ground state is in some doubt; see the notes after the results.", "values": {"infrared_active_lines": 18, "strongest_line_cm-1": 614, "its_intensity_km_per_mol": 1037, "total_intensity_km_per_mol": 2221, "highest_polar_longitudinal_frequency_cm-1": 676, "lines": [{"frequency_cm-1": 49, "symmetry": "B1g", "relative_intensity": null, "raman_active": true, "kinetic_energy": "Rb 76%, F 24%"}, {"frequency_cm-1": 50, "symmetry": "Eu (⊥ c)", "relative_intensity": 3, "raman_active": false, "kinetic_energy": "Rb 76%, F 17%"}, {"frequency_cm-1": 56, "symmetry": "A2g", "relative_intensity": null, "raman_active": false, "kinetic_energy": "F 97%", "motion": "turns MnF₆ groups"}, {"frequency_cm-1": 59, "symmetry": "A1u", "relative_intensity": null, "raman_active": false, "kinetic_energy": "Rb 99%"}, {"frequency_cm-1": 59, "symmetry": "Eu (⊥ c)", "relative_intensity": 2, "raman_active": false, "kinetic_energy": "Rb 94%"}, {"frequency_cm-1": 65, "symmetry": "A2u (∥ c)", "relative_intensity": 2, "raman_active": false, "kinetic_energy": "Rb 83%"}, {"frequency_cm-1": 75, "symmetry": "Eg", "relative_intensity": null, "raman_active": true, "kinetic_energy": "F 90%", "motion": "turns MnF₆ groups"}, {"frequency_cm-1": 75, "symmetry": "B1g", "relative_intensity": null, "raman_active": true, "kinetic_energy": "F 76%, Rb 24%", "motion": "turns MnF₆ groups"}, {"frequency_cm-1": 76, "symmetry": "B1u", "relative_intensity": null, "raman_active": false, "kinetic_energy": "Rb 59%, F 28%"}, {"frequency_cm-1": 77, "symmetry": "Eu (⊥ c)", "relative_intensity": 2, "raman_active": false, "kinetic_energy": "Rb 87%"}, {"frequency_cm-1": 92, "symmetry": "Eg", "relative_intensity": null, "raman_active": true, "kinetic_energy": "Rb 57%, F 43%"}, {"frequency_cm-1": 92, "symmetry": "A1g", "relative_intensity": null, "raman_active": true, "kinetic_energy": "Rb 100%"}, {"frequency_cm-1": 95, "symmetry": "Eu (⊥ c)", "relative_intensity": 0, "raman_active": false, "kinetic_energy": "F 53%, Mn 26%, Rb 21%", "motion": "shifts MnF₆ groups"}, {"frequency_cm-1": 98, "symmetry": "A2g", "relative_intensity": null, "raman_active": false, "kinetic_energy": "Rb 97%"}, {"frequency_cm-1": 104, "symmetry": "Eg", "relative_intensity": null, "raman_active": true, "kinetic_energy": "F 67%, Rb 33%", "motion": "turns MnF₆ groups"}, {"frequency_cm-1": 109, "symmetry": "A2u (∥ c)", "relative_intensity": 3, "raman_active": false, "kinetic_energy": "F 94%"}, {"frequency_cm-1": 109, "symmetry": "A1u", "relative_intensity": null, "raman_active": false, "kinetic_energy": "F 99%"}, {"frequency_cm-1": 111, "symmetry": "B1u", "relative_intensity": null, "raman_active": false, "kinetic_energy": "Rb 41%, F 41%, Mn 18%", "motion": "shifts MnF₆ groups"}, {"frequency_cm-1": 114, "symmetry": "Eu (⊥ c)", "relative_intensity": 7, "raman_active": false, "kinetic_energy": "Rb 57%, F 31%"}, {"frequency_cm-1": 119, "symmetry": "B2g", "relative_intensity": null, "raman_active": true, "kinetic_energy": "Rb 100%"}, {"frequency_cm-1": 130, "symmetry": "A2u (∥ c)", "relative_intensity": 14, "raman_active": false, "kinetic_energy": "Rb 57%, F 36%"}, {"frequency_cm-1": 136, "symmetry": "Eu (⊥ c)", "relative_intensity": 18, "raman_active": false, "kinetic_energy": "F 95%"}, {"frequency_cm-1": 166, "symmetry": "Eu (⊥ c)", "relative_intensity": 1, "raman_active": false, "kinetic_energy": "F 96%"}, {"frequency_cm-1": 212, "symmetry": "B2u", "relative_intensity": null, "raman_active": false, "kinetic_energy": "F 100%", "motion": "bends MnF₆ groups"}, {"frequency_cm-1": 215, "symmetry": "A1u", "relative_intensity": null, "raman_active": false, "kinetic_energy": "F 100%", "motion": "bends MnF₆ groups"}, {"frequency_cm-1": 217, "symmetry": "Eu (⊥ c)", "relative_intensity": 0, "raman_active": false, "kinetic_energy": "F 99%", "motion": "bends MnF₆ groups"}, {"frequency_cm-1": 231, "symmetry": "B1u", "relative_intensity": null, "raman_active": false, "kinetic_energy": "F 100%", "motion": "bends MnF₆ groups"}, {"frequency_cm-1": 242, "symmetry": "A2u (∥ c)", "relative_intensity": 0, "raman_active": false, "kinetic_energy": "F 100%", "motion": "bends MnF₆ groups"}, {"frequency_cm-1": 288, "symmetry": "B1g", "relative_intensity": null, "raman_active": true, "kinetic_energy": "F 100%", "motion": "bends MnF₆ groups"}, {"frequency_cm-1": 296, "symmetry": "Eg", "relative_intensity": null, "raman_active": true, "kinetic_energy": "F 100%", "motion": "bends MnF₆ groups"}, {"frequency_cm-1": 298, "symmetry": "B2g", "relative_intensity": null, "raman_active": true, "kinetic_energy": "F 100%", "motion": "bends MnF₆ groups"}, {"frequency_cm-1": 299, "symmetry": "A1g", "relative_intensity": null, "raman_active": true, "kinetic_energy": "F 100%", "motion": "bends MnF₆ groups"}, {"frequency_cm-1": 300, "symmetry": "A2g", "relative_intensity": null, "raman_active": false, "kinetic_energy": "F 100%", "motion": "bends MnF₆ groups"}, {"frequency_cm-1": 322, "symmetry": "Eu (⊥ c)", "relative_intensity": 0, "raman_active": false, "kinetic_energy": "F 78%, Mn 21%", "motion": "bends MnF₆ groups"}, {"frequency_cm-1": 331, "symmetry": "Eu (⊥ c)", "relative_intensity": 3, "raman_active": false, "kinetic_energy": "F 78%, Mn 22%", "motion": "bends MnF₆ groups"}, {"frequency_cm-1": 341, "symmetry": "A2u (∥ c)", "relative_intensity": 2, "raman_active": false, "kinetic_energy": "F 76%, Mn 24%", "motion": "bends MnF₆ groups"}, {"frequency_cm-1": 344, "symmetry": "B1u", "relative_intensity": null, "raman_active": false, "kinetic_energy": "F 77%, Mn 23%", "motion": "bends MnF₆ groups"}, {"frequency_cm-1": 512, "symmetry": "Eg", "relative_intensity": null, "raman_active": true, "kinetic_energy": "F 100%", "motion": "stretches Mn–F antisymmetrically"}, {"frequency_cm-1": 513, "symmetry": "A1g", "relative_intensity": null, "raman_active": true, "kinetic_energy": "F 100%", "motion": "stretches Mn–F antisymmetrically"}, {"frequency_cm-1": 526, "symmetry": "B2g", "relative_intensity": null, "raman_active": true, "kinetic_energy": "F 100%", "motion": "stretches Mn–F antisymmetrically"}, {"frequency_cm-1": 603, "symmetry": "B2g", "relative_intensity": null, "raman_active": true, "kinetic_energy": "F 100%", "motion": "stretches Mn–F symmetrically"}, {"frequency_cm-1": 604, "symmetry": "A1g", "relative_intensity": null, "raman_active": true, "kinetic_energy": "F 100%", "motion": "stretches Mn–F symmetrically"}, {"frequency_cm-1": 614, "symmetry": "Eu (⊥ c)", "relative_intensity": 100, "raman_active": false, "kinetic_energy": "F 55%, Mn 45%", "motion": "stretches Mn–F antisymmetrically"}, {"frequency_cm-1": 619, "symmetry": "A2u (∥ c)", "relative_intensity": 56, "raman_active": false, "kinetic_energy": "F 54%, Mn 46%", "motion": "stretches Mn–F antisymmetrically"}, {"frequency_cm-1": 619, "symmetry": "B1u", "relative_intensity": null, "raman_active": false, "kinetic_energy": "F 54%, Mn 46%", "motion": "stretches Mn–F antisymmetrically"}, {"frequency_cm-1": 656, "symmetry": "Eu (⊥ c)", "relative_intensity": 0, "raman_active": false, "kinetic_energy": "F 56%, Mn 44%", "motion": "stretches Mn–F antisymmetrically"}]}, "structure": {"cell": {"a": 7.989, "c": 5.881}, "sites": [["Rb", "2a", 0, 0, 0], ["Rb", "4h", 0.1897, 0.6897, 0.5], ["Mn", "2d", 0, 0.5, 0], ["F", "2b", 0, 0, 0.5], ["F", "4g", 0.1601, 0.6601, 0], ["F", "8k", 0.3881, 0.8881, 0.2207]], "relaxed_in": "r²SCAN+U (U = 1.7 eV on Mn)", "starting_structure": "a measured one from the Crystallography Open Database"}, "ground_state": {"method": "r²SCAN+U", "program": "dft", "energy_above_hull_meV_per_atom": 0, "magnetic_order": "ferromagnetic", "kind_of_order_is_decided_in_this_method": false}, "notes_on_the_results": {"notes": ["The Born charges, as means over directions and each element's atoms, are 1.26 for Rb, 3.44 for Mn and −1.03 for F. A line's dipole needn't follow from the mean Born charges, since their principal values run from −1.82 to −0.61 for F.", "The remaining notes are on the crystal's structure and ground state.", "The magnetic order is undecided, since the lowest states are too close to rank with confidence."]}, "run_times": {"this_property": ["r²SCAN+U finite-difference Γ-point phonons with their ground state (22 atoms, 48 k-points, spin-polarised): 4.5 min on 16 vCPUs (Intel Xeon).", "r²SCAN+U single point with Berry-phase polarisation (22 atoms, 80 k-points, spin-polarised): 22 s on 4 vCPUs (Intel Xeon).", "r²SCAN+U single point with Berry-phase polarisation, 16 runs (22 atoms, 80 k-points, spin-polarised): 11 to 46 s each on 16 vCPUs, summing to 5.8 min.", "HSE06 single point (22 atoms, 3×3×3 k-mesh, spin-polarised): 27 s on 16 vCPUs (AMD EPYC).", "HSE06 DFPT permittivity and Born charges with their ground state (22 atoms, 3×3×3 k-mesh, further k-points of its own for the field's response, spin-polarised): 3.5 min on 32 vCPUs (AMD EPYC).", "Together these used 4.7 vCPU-hours."]}}